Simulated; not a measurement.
{"formula": "Au8InGa2", "space_group": "C2/m", "property": "optical response and colour of a metal", "method": {"name": "r²SCAN", "program": "dft", "known_error": "In our tests on 21 metals, its reflectance near 633 nm missed the measured one by 4 percentage points in the median, but by 19 to 28 in copper, TiN and AuAl₂, and in an earlier test by 38 in VN."}, "notes": ["The spectrum is that of independent particles, without local fields or spin–orbit coupling. The free electrons' damping isn't calculated, but taken as 0.1 eV. The transitions between bands are smeared by 0.1 eV, and their lifetimes, which would smooth peaks and dips, are left out.", "A reflectance is a flat surface's at normal incidence, and the colour is that of its mirror reflection in daylight. They and ε are means over polarisations. The film is free-standing and has that mean ε, and the sunlight is AM1.5G. The sphere is far smaller than the wavelength, and a value for a range is a mean over photon energy.", "r²SCAN puts the filled d bands of Au too high, so any transitions from them begin too low, in a true metal by some tenths of an eV.", "The lowest plasmon is taken as the first energy at which ε₁ rises through zero with an ε₂ under 2, or under 5 if that zero is sharp."], "structure": {"cell": {"a": 16.231, "b": 3.743, "c": 6.788, "beta": 104.65}, "sites": [["Au", "4i", 0.0808, 0, 0.4249], ["Au", "4i", 0.1761, 0, 0.9526], ["Au", "4i", 0.3215, 0, 0.7237], ["Au", "4i", 0.448, 0, 0.2674], ["In", "2a", 0, 0, 0], ["Ga", "4i", 0.2957, 0, 0.3293]], "relaxed_in": "r²SCAN", "starting_structure": "a calculated one from the Alexandria database"}, "values": {"unscreened_plasma_energy_of_free_electrons_eV": 6.37, "least_unscreened_plasma_energy_over_polarisations_eV": 5.86, "polarisation_of_plasmon_and_onset": "in the direction in which the crystal conducts best", "lowest_plasmon_eV": null, "interband_onset_eV": null, "reflectance_percent": {"450 nm": 69, "550 nm": 72, "633 nm": 73, "650 nm": 74}, "permittivity_at_633_nm": {"ε1": -17, "ε2": 19}, "interband_ε2": {"0.5 eV": 123, "0.75 eV": 65, "1 eV": 43, "1.25 eV": 30, "1.5 eV": 26, "2 eV": 18, "3 eV": 7.9, "5 eV": 4.9}, "plasmonic_quality_−ε1/ε2_at_633_nm": 0.9, "colour_CIELAB": {"L*": 88, "a*": 0, "b*": 2, "C*": 2}, "sunlight_absorbed_by_an_opaque_piece_percent": 24, "daylight_through_a_10_nm_film_percent": 22, "width_of_hyperbolic_range_eV": 0.0, "absorption_of_a_small_sphere_in_water_um2_per_um3": {"400 to 700 nm": 15, "700 to 1350 nm": 3.0}, "mean_interband_ε2_from_800_to_2500_nm": 51}, "ground_state": {"method": "r²SCAN", "program": "dft", "energy_above_hull_meV_per_atom": 29, "magnetic_order": "none"}, "notes_on_the_results": {"notes": ["The free electrons' plasma energy is 6.37 eV (6.7 along b, 6.5 at 37° from a and 5.9 at 22° from c). The plasmon is given for light polarised in the direction in which the crystal conducts best. That polarisation's ε₁ first rises through zero at 10.36 eV, but with an ε₂ of 2.1 that is too damped to count as a plasmon. With such a loss a zero counts only if its width is under a fifth of its energy, and this one's width is more than that energy. That polarisation has no plasmon up to 21 eV.", "For light polarised in the direction in which the crystal conducts best, the ε₂ of the transitions between bands is already over 1 at 0.3 eV, the lowest energy that is looked at, so no onset is given.", "At 633 nm, depending on the polarisation, the reflectance runs from 71 to 75%, a contrast of 4 points.", "The absorption of a small sphere of it in water has no strong, clear peak between 0.5 and 5 eV, but rises to 84 μm² per μm³ by 5 eV. The sphere's plasmon needs ε₁ near −3.5 and a small ε₂."]}, "run_times": {"this_property": ["r²SCAN single point with independent-particle optics (11 atoms, 336 k-points, 156 bands, k·p interpolation between the k-points): 46 s on 16 vCPUs (AMD EPYC)."]}}